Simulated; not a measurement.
{"formula": "IrIn6Ge2", "space_group": "P-62m", "property": "Bader charges", "method": {"name": "r²SCAN, with Bader's analysis of the density", "program": "our DFT code", "known_error": "In our tests on over 100 crystals, our DFT code's and VASP's mean charges of an element differed by 0.01 e in the median, and by about 0.3 e at most, in perchlorates, where our DFT code's match a calculation with all the electrons."}, "notes": ["Sites are numbered by element in the order of the structure's list, and are given only where an element's atoms differ by 0.05 e or more.", "A Bader charge is not an oxidation state: in a salt it's usually smaller, and in an alloy it also counts how the atoms share the space.", "Our own script averages the atoms' charges, and gives any maximum of the density on a bond between two like atoms of a non-metal or metalloid to those atoms.", "Electrons between the atoms, as in an electride, count as an atom's unless the density has a maximum there.", "The values leave out spin–orbit coupling."], "structure": {"cell": {"a": 7.42, "c": 4.172}, "sites": [["Ir", "1a", 0, 0, 0], ["In", "3f", 0.3795, 0, 0], ["In", "3g", 0.7476, 0, 0.5], ["Ge", "2d", "1/3", "2/3", 0.5]], "relaxed_in": "r²SCAN", "starting_structure": "a calculated one from the Alexandria database"}, "values": {"mean_charges_e": {"Ir": -1.39, "In": 0.45, "Ge": -0.67}, "charges_of_unlike_sites_e": {"In1": 0.4, "In2": 0.51}, "mean_basin_volumes_Å3": {"Ir": 23.9, "In": 21.1, "Ge": 24.3}}, "ground_state": {"method": "r²SCAN", "program": "our DFT code", "energy_above_hull_meV_per_atom": 95, "magnetic_order": "none"}, "run_times": {"this_property": ["Our DFT code, r²SCAN single point with Bader charges (9 atoms, 588 k-points): 44 s on 4 vCPUs (Intel Xeon)."]}}